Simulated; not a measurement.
{"formula": "Ta2AuC", "space_group": "P6_3/mmc", "property": "electric field gradients and quadrupole couplings", "method": {"name": "r²SCAN", "program": "dft", "known_error": "These runs use's own PAW data, which differ from the ground state's."}, "notes": ["The gradients are for atoms at rest. Vzz is the tensor's principal value of largest size. A coupling is the size of eQVzz/h, for the isotope's tabulated quadrupole moment Q (Stone, IAEA, INDC(NDS)-0833, 2021).", "Spin–orbit coupling is left out, which can move the gradients at and beside Ta and Au. In our tests it moved some heavy elements' by next to nothing, and Bi's in Bi₂Se₃ by over half."], "caution": "Some of these results are doubtful; see the notes after them.", "values": {"sites": {"Ta": {"Vzz_1e21_V_per_m2": 6.32, "asymmetry": 0.0, "isotope": "181Ta", "quadrupole_coupling_size_MHz": 484, "highest_NQR_line_MHz": 104}, "Au": {"Vzz_1e21_V_per_m2": -42.6, "asymmetry": 0.0, "Vzz_axis": "along c", "isotope": "197Au", "quadrupole_coupling_size_MHz": 563, "highest_NQR_line_MHz": 281}, "C": {"Vzz_1e21_V_per_m2": 0.04}}}, "structure": {"cell": {"a": 3.14, "c": 13.8}, "sites": [["Ta", "4f", "1/3", "2/3", 0.5867], ["Au", "2c", "1/3", "2/3", 0.25], ["C", "2a", 0, 0, 0]], "relaxed_in": "r²SCAN", "starting_structure": "a calculated one, made by putting other elements into a structure from the Materials Project or the Crystallography Open Database and relaxing it with the learned potential PET-OMat"}, "ground_state": {"method": "r²SCAN", "program": "dft", "energy_above_hull_meV_per_atom": 33, "magnetic_order": "none"}, "notes_on_the_results": {"notes": ["By Löwdin's projections in the DFT code, Au's d orbitals hold 9.54 electrons, and dxy + dx²−y² − (dxz + dyz)/2 − dz² is +0.10, with z along the axis of Vzz. These counts move charge from anions to cations, so they compare only between sites with like neighbours, and to about 0.03 electron. A positive imbalance makes Vzz more positive, but uneven p orbitals, which aren't counted, often outweigh it.", "The gradient at Au is less sure than the known error says. Those of linear gold(I) were 11 to 38% too small, and those of square-planar gold(III) up to 1.9 mm/s off, most of all where the measured one is near zero.", "At Ta and C, a coarser mesh of k-points may change the gradient by up to a quarter, or by 0.04 × 10²¹ V/m² where it is small.", "At C the asymmetry comes out as 0.00. Only Vzz is given as a value, and it shows only that the gradient is near zero, since in a metal so small a one may be mostly the k-mesh's noise."]}, "run_times": {"this_property": ["r²SCAN single point with electric field gradients (8 atoms, 4,056 k-points): 2.7 min on 4 vCPUs (Intel Xeon).", "r²SCAN single point with electric field gradients on a coarser k-mesh as a check (8 atoms, 2,000 k-points): 30 s on 4 vCPUs (Intel Xeon).", "r²SCAN single point (8 atoms, 1,024 k-points): 9 s on 4 vCPUs (AMD EPYC).", "Together these used 13 vCPU-minutes."]}}